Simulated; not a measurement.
{"formula": "ScNiGa", "space_group": "C2/m", "property": "orbital make-up of the electronic states", "method": {"name": "r²SCAN, with Löwdin's projections of the states", "program": "our DFT code", "known_error": "In our tests on 61 crystals, our DFT code and VASP agreed within 0.05 eV on a centre and 1 point on a share nine times in ten, but another choice of orbitals often changes a share by 10 to 60% of itself, and typically moves a centre by 0.1 eV, or by 0.3 for an early metal's d and 0.7 for a metal's p."}, "notes": ["Our DFT code projects the states on free atoms' orbitals, made orthogonal by Löwdin's method, and our own script averages over energy, so counts and shares are approximate.", "A shell's centre is the mean energy of the middle 80% of its filled states, over all its element's atoms, and its marks are the means around their 10% and 90% points. Its count includes its share of the bonds, so a formally empty shell has one too.", "Energies are from the Fermi level, and states are counted down to −12 eV, or −17 for Sc 3d, Ga 4s and Ga 4p. A shell may have gaps between its marks, so its centre is a mean and needn't be a level. Weight in a distant band can pull a mark far out, and the centre too.", "Densities of states are of both spins, and are converged to about 5%, except beside narrow peaks and in dips. Those at the Fermi level are averaged over about 0.1 eV, so beside a steep edge they take in its tail.", "The rest of the states lies in shells that aren't named, such as most elements' outer s, or in no orbital, as between the atoms. Most metals' empty p shells aren't projected on, so their neighbours' counts and shares take in part of that weight.", "The d shell of Sc is wide enough to take in part of the neighbours' states, so its weight in the filled states and at the Fermi level can be too high."], "caution": "The crystal's structure or ground state is in some doubt; see the notes after the results.", "structure": {"cell": {"a": 9.3, "b": 4.072, "c": 6.379, "beta": 128.79}, "sites": [["Sc", "4i", 0.0566, 0, 0.3113], ["Ni", "4i", 0.343, 0, 0.3047], ["Ga", "4i", 0.3257, 0, 0.898]], "relaxed_in": "r²SCAN", "starting_structure": "a calculated one from the Materials Project"}, "values": {"filled_shells": {"Sc 3d": {"electrons_per_atom": 1.8, "centre_eV": -1.99, "lower_mark_eV": -5.2, "upper_mark_eV": -0.3}, "Ni 3d": {"electrons_per_atom": 8.8, "centre_eV": -2.04, "lower_mark_eV": -3.0, "upper_mark_eV": -1.0}, "Ga 4s": {"electrons_per_atom": 1.2, "centre_eV": -6.79, "lower_mark_eV": -9.0, "upper_mark_eV": -2.4}, "Ga 4p": {"electrons_per_atom": 2.6, "centre_eV": -2.94, "lower_mark_eV": -6.5, "upper_mark_eV": -0.5}}, "states_at_the_fermi_level_per_eV_per_atom": 0.61, "mean_states_per_eV_per_atom_in_ranges_from_the_fermi_level": {"−1.5 to 0 eV": 0.82, "−0.3 to 0 eV": 0.61, "0 to 0.3 eV": 0.71, "0 to 1.5 eV": 0.67}, "shares_at_the_fermi_level_percent": {"Sc 3d": 38, "Ni 3d": 26, "Ga 4p": 25, "Ga 4s": 2, "the rest": 9}, "states_at_the_fermi_level_per_eV_per_atom_of_its_element": {"Sc 3d": 0.7, "Ni 3d": 0.47, "Ga 4s": 0.045, "Ga 4p": 0.45}}, "ground_state": {"method": "r²SCAN", "program": "our DFT code", "energy_above_hull_meV_per_atom": 54, "magnetic_order": "none"}, "notes_on_the_results": {"notes": ["Within 1.5 eV of the Fermi level the density of states, per eV and atom and averaged over about 0.1 eV, is highest (1.65) at the lower end of that range. Within 1.5 eV of the Fermi level it is lowest (0.48) at +0.85 eV.", "The remaining notes are on the crystal's structure and ground state.", "The crystal lies 54 meV per atom above another structure of this formula, one built by analogy with a form of LuNiGa, in space group Pnma."]}, "run_times": {"this_property": ["Our DFT code, r²SCAN single point with density of states (6 atoms, 10×10×10 k-mesh, 19×19×19 k-mesh for the density of states): 68 s on 16 vCPUs (Intel Xeon)."]}}